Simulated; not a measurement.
{"formula": "SrPd2Sb2", "space_group": "I4/mmm", "property": "relaxed structure and formation energy", "method": {"name": "r²SCAN", "program": "dft", "known_error": "On compounds other than oxides and halides in our tests, it missed measured formation enthalpies by 0.06 eV per atom and volumes by 1.6% on average."}, "notes": ["A learned potential took the relaxation's first steps, and DFT finished it. No distortion of lower symmetry was looked for, except any that an order of spins or orbitals brings, so the crystal may be unstable against one.", "The values with spin–orbit coupling rest on a further run, with no atom moved. All the others leave it out.", "The hull is built from a list of measured and predicted phases of these elements, in the same method. Most of those were relaxed by a learned potential and then loosely by DFT, which in a few left the potential's cell as it was.", "In our tests the cohesive energies of 22 transition metals missed by 0.4 eV per atom on average, and a compound carries its elements' errors in proportion.", "The states at the Fermi level are averaged over about 0.1 eV.", "A real form can lie above another if it is made at high pressure or temperature. DFT can also misrank two forms, as r²SCAN puts rutile above anatase, and hcp Co above bcc."], "structure": {"cell": {"a": 4.657, "c": 10.967}, "sites": [["Sr", "2a", 0, 0, 0], ["Pd", "4d", 0, 0.5, 0.25], ["Sb", "4e", 0, 0, 0.3683]], "relaxed_in": "r²SCAN", "before_relaxation": {"source": "a calculated one from the Materials Project", "space_group": "I4/mmm", "cell": {"a": 4.653, "c": 10.866}, "sites": [["Sr", "2a", 0, 0, 0], ["Pd", "4d", 0, 0.5, 0.25], ["Sb", "4e", 0, 0, 0.3664]]}}, "values": {"formation_energy_eV_per_atom": -0.816, "energy_above_hull_meV_per_atom": 12, "cohesive_energy_eV_per_atom": 3.83, "band_gap_eV": 0.0, "states_at_fermi_level_per_eV_per_atom": 0.36, "unenhanced_sommerfeld_coefficient_mJ_per_K2_per_mol_of_atoms": 0.84, "density_g_per_cm3": 7.59, "volume_Å3_per_atom": 23.79, "magnetic_order": "none", "formation_energy_with_spin_orbit_eV_per_atom": -0.81, "band_gap_with_spin_orbit_eV": 0.0, "states_at_fermi_level_with_spin_orbit_per_eV_per_atom": 0.36, "dimensions_of_bonding": 3, "is_polar": false, "nearest_neighbours_Å": {"Pd–Sb": 2.67, "Sr–Sb": 3.6}, "neighbours": {"Sr": "8 Sb at 3.60 Å and 8 Pd at 3.60 Å [2 more Sb at 4.04 Å]", "Pd": "4 Sb at 2.67 Å, 4 Pd at 3.29 Å and 4 Sr at 3.60 Å", "Sb": "4 Pd at 2.67 Å, 1 Sb at 2.89 Å and 4 Sr at 3.60 Å [1 more Sr at 4.04 Å]"}, "lowest_mixture_of_other_formulas": [{"formula": "Sr2Pd3Sb4", "space_group": "I4/mmm", "share_of_atoms": 0.6, "formation_energy_eV_per_atom": -0.825, "structure_is_by_analogy": true}, {"formula": "SrPd3Sb2", "space_group": "C2/m", "share_of_atoms": 0.4, "formation_energy_eV_per_atom": -0.769, "structure_is_from": "Alexandria"}], "energy_above_that_mixture_meV_per_atom": -13}, "measured": ["The measured superconducting critical temperature is about 0.6 K (quoted by Mu et al., arXiv:1809.04811, 2018).", "Measured on SrPd2Sb2 (CaBe2Ge2 type, P4/nmm): Sommerfeld coefficient 2.62 mJ/(K²·mol of atoms) (polycrystal, low-Tc (1.4 K) superconducting phase, minor impurity phase present, specific heat).", "Measured on SrPd2Sb2 (CaBe2Ge2 type, low-temperature superconducting phase (LSP), P4/nmm): Sommerfeld coefficient 2.62 mJ/(K²·mol of atoms) (polycrystal, specific heat).", "Measured: band gap 0 eV (ThCr2Si2 type, a metal, no gap)."], "notes_on_the_results": {"notes": ["The formation energy is relative to fcc Sr (ferromagnetic in r²SCAN, unlike the real metal; the moments lower it by about 8 meV per atom), fcc Pd (ferromagnetic in r²SCAN, unlike the real metal; the moments lower it by about 10 meV per atom) and rhombohedral Sb.", "The crystal lies 12 meV per atom above another structure of this formula, one from the Materials Project in space group P4/nmm. That structure has a formation energy of −0.828 eV per atom and 23.4 Å³ per atom, and is listed with 10 atoms in its primitive cell. On its own mesh of k-points, that structure's gap is zero in r²SCAN. The Materials Project or the COD lists a sample in that space group.", "The relaxed crystal is itself among the listed phases, one from the Materials Project, and the Materials Project or the COD lists a sample in its space group.", "No lower state came from starting with parallel spins."]}, "run_times": {"relaxation_and_ground_state": ["r²SCAN single point, 5 runs (5 atoms): from 4 s (256 k-points, light settings) to 15 s (256 k-points, spin-polarised, light settings) on 4 vCPUs (Intel Xeon), summing to 46 s.", "r²SCAN relaxation (5 atoms, 400 k-points, 5 steps): 19 s on 4 vCPUs (Intel Xeon).", "r²SCAN single point with band energies (5 atoms, 400 k-points, bands at 172 k-points): 13 s on 4 vCPUs (Intel Xeon).", "r²SCAN single point with density of states (5 atoms, 147 k-points, 1,176-point k-mesh for the density of states): 9 s on 4 vCPUs (Intel Xeon).", "r²SCAN+SOC single point with density of states (5 atoms, 147 k-points, 1,176-point k-mesh for the density of states): 18 s on 16 vCPUs (AMD EPYC).", "Together these used 11 vCPU-minutes."]}}